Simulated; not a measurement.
{"film": "amorphous In–Zn oxide (In:Zn = 1:1)", "defect": "none", "method": "Plane-wave PAW DFT in VASP 6.6.1, with the potentials In_d, Ga_d_GW, Zn, O and H, at 450 eV, in a periodic amorphous cell of about 72 metal atoms, made self-consistent at the one k-point (¼, ¼, ¼). Each run begins with a rough one in PBEsol, which in a charged cell gives a BRMIX warning, as it starts from neutral atoms. Every run is a single point at a structure that r²SCAN relaxed in our DFT code, in a cell that a learned potential had quenched. r²SCAN and LAK are meta-GGAs, and HSE06 is a screened hybrid. A shift is a core electron's binding energy, as XPS sees it, less its element's mean in the perfect cell. An initial-state shift has no hole, and is that of the depth of r²SCAN's 1s level, for the metals too. A shift with the hole comes from the cost in total energy of taking an electron from one atom's O 1s, In 3d, Ga 2p or Zn 2p shell and out of the cell, while the valence electrons relax, without spin, and the atoms and the other core electrons are held. That cost less the 1s level's depth is set against its mean over eight O, or two atoms of that metal, drawn at random from the perfect cell, and the difference is added to the initial-state shift. So a cell's drawn atoms of one element have the same mean shift in every method, and the methods' agreement on the metals is partly by construction. The crystals were relaxed in r²SCAN in VASP, and then run likewise. In, Ga and Zn count as bonded to O within 2.65, 2.35 and 2.5 Å, and to H within 2.45, 2.2 and 2.25, and H to O within 1.3.", "film's_making": "The film is modelled by 7 cubic, periodic and stoichiometric cells of 162 atoms, with no surface and no hydrogen of their own. A learned potential cooled each from a melt, at 10 K/ps from 1,900 to 700 K, at no pressure. 5 more of this film's cells were dropped for beginning to crystallise. r²SCAN relaxed the cells to zero pressure, though a cube keeps a shear stress of about 1 GPa, and aged them: it put a vacancy (neutral, and +2) or a proton at each O, or a hydride beside each metal atom, relaxed, undid that and relaxed again, and kept any form that was over 0.04 eV lower with no O–O or metal–metal bond. A wider search can still find lower ones. A sputtered or ALD film isn't made so, and its structure may differ.", "known_errors": "An initial-state shift can have the wrong sign beside a defect: in our first 450 or so defects, r²SCAN's hole added 0.4 to 1.0 eV at a hydroxyl, and took 0.3 to 1.0 eV from a metal with trapped electrons, 0.2 ± 0.1 from a hydride's metal and 0.1 ± 0.2 from an O beside a vacancy. Beside a charged defect that was alone, with no free carriers, the shifts would be roughly 0.2 eV higher for each positive charge and lower for each negative one, which can be 100% of them, and that isn't added. The few drawn atoms leave the zero of the shifts with a hole unsure by about 0.04 eV, or 8% of a shift of 0.5 eV. In five defects' cells, a cutoff of 600 eV or four k-points moved r²SCAN's shifts by at most 0.01 eV, or 2% of their mean size. Between gases, such shifts were within about 5% of those of PySCF with all electrons, though each metal had only two or three gases. No larger cell was tried, and no second code has repeated a film.", "lab_check": "Against hydroxyls' measured O 1s shifts in eight crystalline hydroxides and oxyhydroxides, r²SCAN's were 14% (0.16 eV) off on average, mostly too small, which passes our bar of 25%. LAK's and HSE06's were 12% off. In amorphous InGaZnO₄, ZnGa₂O₄ and ZnAl₂O₄, seven separations of O 1s from a metal's line, less the same in that metal's own oxide, were 92% (0.23 eV) off in r²SCAN, which misses that bar, though the sources themselves scatter by 0.1 to 0.3 eV. The shifts of metal–metal bonds in GaSe and InSe had the right sign and were 33% too small, but are too few for a test. No shift at a vacancy or a hydride was checked.", "summary_of": "XPS shifts", "density_g/cm³": 6.32, "cells": 7, "the In 3d shift of an atom drawn at random, with the hole, in eV": {"values": 14, "mean": {"r²SCAN": 0.08, "LAK": 0.08, "HSE06": 0.08}, "standard_deviation": {"r²SCAN": 0.3, "LAK": 0.31, "HSE06": 0.31}, "least": {"r²SCAN": -0.26, "LAK": -0.27, "HSE06": -0.27}, "most": {"r²SCAN": 0.62, "LAK": 0.64, "HSE06": 0.63}, "mean_by_the_atom's_neighbours,_or_for_a_hydroxyl's_H_by_its_O's": {"5 O (7 values)": {"r²SCAN": -0.05, "LAK": -0.06, "HSE06": -0.05}, "6 O (7 values)": {"r²SCAN": 0.2, "LAK": 0.21, "HSE06": 0.2}}}, "the O 1s shift of an atom drawn at random, with the hole, in eV": {"values": 56, "mean": {"r²SCAN": -0.01, "LAK": -0.01, "HSE06": -0.01}, "standard_deviation": {"r²SCAN": 0.26, "LAK": 0.26, "HSE06": 0.27}, "least": {"r²SCAN": -0.44, "LAK": -0.49, "HSE06": -0.51}, "most": {"r²SCAN": 0.49, "LAK": 0.5, "HSE06": 0.51}, "mean_by_the_atom's_neighbours,_or_for_a_hydroxyl's_H_by_its_O's": {"In2Zn (3 values)": {"r²SCAN": -0.23, "LAK": -0.21, "HSE06": -0.23}, "In2Zn2 (20 values)": {"r²SCAN": 0.12, "LAK": 0.12, "HSE06": 0.12}, "In3Zn (13 values)": {"r²SCAN": -0.05, "LAK": -0.04, "HSE06": -0.04}, "In4 (6 values)": {"r²SCAN": -0.11, "LAK": -0.1, "HSE06": -0.09}, "InZn3 (8 values)": {"r²SCAN": -0.02, "LAK": -0.04, "HSE06": -0.05}}}, "the Zn 2p shift of an atom drawn at random, with the hole, in eV": {"values": 14, "mean": {"r²SCAN": 0.04, "LAK": 0.04, "HSE06": 0.04}, "standard_deviation": {"r²SCAN": 0.23, "LAK": 0.23, "HSE06": 0.23}, "least": {"r²SCAN": -0.31, "LAK": -0.32, "HSE06": -0.32}, "most": {"r²SCAN": 0.42, "LAK": 0.43, "HSE06": 0.41}}, "the binding energy of O 1s less In 3d's, less the same in crystalline In₂O₃, in eV": {"values": 7, "mean": {"r²SCAN": -0.05, "LAK": -0.07, "HSE06": -0.09}, "standard_deviation": {"r²SCAN": 0.07, "LAK": 0.05, "HSE06": 0.06}, "least": {"r²SCAN": -0.14, "LAK": -0.14, "HSE06": -0.16}, "most": {"r²SCAN": 0.04, "LAK": 0.0, "HSE06": -0.01}}, "the binding energy of O 1s less Zn 2p's, less the same in crystalline ZnO, in eV": {"values": 7, "mean": {"r²SCAN": -0.52, "LAK": -0.53, "HSE06": -0.49}, "standard_deviation": {"r²SCAN": 0.05, "LAK": 0.06, "HSE06": 0.06}, "least": {"r²SCAN": -0.57, "LAK": -0.59, "HSE06": -0.55}, "most": {"r²SCAN": -0.45, "LAK": -0.44, "HSE06": -0.41}}}